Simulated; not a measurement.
{"material": "amorphous SiO₂/largely crystalline HfO₂ with an oxide layer of 50% Sc and 50% V", "family": "dipole layers between amorphous silica and largely crystalline hafnia", "design": {"dopant": "Sc", "codopant": "V", "share": 50}, "added_cations_1e14_per_cm2": {"Sc": 3.63, "V": 3.63}, "method": "Learned potentials made this structure. NEP89 quenched the two films, and PET-MAD relaxed them, and then, with every mass set to 25 u, melted the middle of the stack at 5000 K, held it at 3200 K for 4.5 ps, cooled it to 1400 K in 9 ps and then to 100 K, and relaxed it. r²SCAN at 500 eV (PAW, Γ point, dipole correction) then relaxed it for up to 12 steps, towards 0.12 eV/Å. Atoms tagged 0 stayed where the potentials put them, and those tagged 2 moved as one body. The undoped stacks' and crystalline oxides' values were calculated beforehand in the DFT code, with the same PAW files. A threshold shift is the vacuum step of a blank, which is the same stack with a layer of HfO₂, less this stack's.", "check_against_measurements": "This method missed its check: for six elements, differences between mean shifts were 0.32 V off, where 0.25 was allowed and predicting no change gives 0.44. That supports a large change's direction, and not its size. The other quantities are unchecked. Measured with Sc alone, in other stacks: −0.05 V for a whole film of its oxide, with fixed charge taken out (Adachi et al., ECS Transactions 11(4), 157, 2007). No measured shift was compared for V.", "limits": "There is no silicon channel, gate metal or fixed charge, and the layer was put at the interface by hand. The potentials have no explicit long-range electrostatics. PET-MAD's energies favour large dipoles more than r²SCAN's do, so it probably exaggerates differences between layers. The slab's free faces can set its gap. The melt's height is fixed by an assumed volume for each oxide, which the added thickness mostly repeats.", "note": "This is one small glass. Its step scatters from glass to glass by 0.6 to 1.2 V, depending on the layer, so only the mean of many is a prediction. A state's shares are as the DFT code divides it among the atoms, and another division would give other shares.", "zero_of_the_shifts": "The blank only adds HfO₂ to HfO₂, which should shift nothing, yet its vacuum step lies 0.26 ± 0.05 V from that of the stack with no layer, for an unknown cause. So the zero of these shifts is unsure by about that much, and those from the blank were mostly more negative than the measured ones. This layer's mean shift is negative from the blank and positive from the stack with no layer, so the calculation doesn't show which way it moves a threshold.", "threshold_shift_of_all_cells_V": {"mean": -0.174, "standard_error": 0.071, "cells": 126, "mean_from_the_stack_with_no_layer": 0.092}, "r2SCAN": {"vacuum_step_hafnia_less_silica_eV": -1.339, "slab_gap_eV": 2.545, "highest_filled_state_shares": {"O": 0.95, "Si": 0.0, "Hf": 0.04, "V": 0.0, "Sc": 0.0}, "lowest_empty_state_shares": {"O": 0.19, "Si": 0.0, "Hf": 0.03, "V": 0.77, "Sc": 0.01}, "threshold_shift_V": -0.22, "largest_force_left_eV_per_angstrom": 1.312, "dopants": {"Sc": {"effective_coordination_number": 4.51, "oxygen_bond_angstrom": 2.037, "share_of_its_oxygens_on_Si": 0.35, "share_of_its_oxygens_on_Hf": 0.47}, "V": {"effective_coordination_number": 3.77, "oxygen_bond_angstrom": 1.726, "share_of_its_oxygens_on_Si": 0.18, "share_of_its_oxygens_on_Hf": 0.59}}, "Si_O_Si_bridges": 44, "oxygens_on_one_Si": 8, "O_O_bonds": 0}, "structure_from_the_learned_potentials": {"cell_angstrom": [10.5, 10.5, 29.0], "elements": "O O Si O O O O Si Si O O Si O O O Si O O Si Si Si O O Si O O O Si O O Si Si O O O O O Si Si O O O Si Si O O Si O O Si O O O O O O O O O Si O Si Si O O O O Si Si O O Si O Hf O Hf O Hf Hf O O Hf Hf O O O O Hf O O O O O O O Hf O Hf O Hf O Hf O O Hf O O Hf O O O Hf O Hf O O O O O Hf O O O Hf O O O O Hf Hf O Hf Hf Hf O O O Hf O O O O O Hf O O O O O V O Sc Sc Sc O O O V V O O O V O O O O Sc", "tags": "011101000101001110010010000011001100010010101110111010100001101011110111112211121121222211222112111112122111222222221111121112121221121222211222111111111111111111111111", "positions_angstrom": [[2.293, 9.936, 6.999], [7.877, 0.481, 9.677], [6.813, 7.806, 11.942], [4.119, 4.999, 12.478], [10.026, 10.475, 7.204], [6.88, 9.266, 12.554], [7.614, 9.796, 5.895], [3.198, 8.731, 6.405], [0.568, 2.601, 8.472], [3.716, 1.548, 12.51], [9.346, 1.275, 5.107], [2.531, 0.672, 13.177], [1.461, 1.271, 8.48], [9.196, 4.045, 5.239], [5.764, 2.979, 11.763], [6.671, 6.172, 9.585], [8.305, 7.189, 12.129], [6.15, 9.936, 8.051], [1.002, 10.329, 7.899], [5.238, 1.413, 12.019], [3.392, 6.002, 7.281], [3.493, 7.612, 7.558], [3.601, 3.502, 10.459], [0.441, 7.893, 5.604], [5.853, 1.203, 6.089], [0.282, 7.858, 7.246], [1.754, 5.787, 7.347], [6.083, 5.442, 6.546], [10.427, 5.659, 11.717], [5.428, 0.569, 10.634], [0.398, 6.431, 8.056], [9.341, 2.633, 6.028], [8.172, 5.677, 10.012], [5.647, 5.156, 10.316], [2.081, 8.043, 5.332], [0.166, 2.857, 6.93], [4.703, 9.292, 5.923], [2.774, 4.493, 9.506], [6.062, 10.117, 6.434], [10.09, 9.16, 5.023], [6.654, 4.688, 16.822], [6.029, 2.026, 8.55], [4.399, 6.27, 13.438], [9.2, 10.286, 5.799], [1.166, 9.46, 9.296], [1.365, 3.85, 9.079], [0.9, 9.586, 10.898], [9.614, 5.577, 7.461], [9.963, 10.307, 10.971], [4.806, 4.212, 11.271], [9.853, 2.207, 9.505], [6.267, 6.156, 7.989], [2.36, 5.833, 10.394], [4.55, 5.86, 6.08], [1.814, 10.489, 11.908], [10.116, 6.56, 5.093], [7.469, 5.895, 5.773], [5.995, 3.833, 6.55], [8.076, 2.392, 7.008], [6.342, 0.575, 9.252], [5.692, 7.023, 12.839], [9.087, 5.544, 5.884], [9.121, 1.118, 10.501], [3.85, 4.76, 8.251], [1.13, 8.074, 11.496], [1.011, 8.712, 14.71], [6.442, 7.615, 10.338], [0.984, 6.578, 10.902], [6.465, 2.39, 7.032], [6.156, 1.169, 13.348], [0.164, 6.797, 9.54], [8.787, 5.746, 11.563], [8.455, 7.329, 18.101], [8.106, 0.712, 19.823], [4.677, 0.478, 21.967], [8.169, 1.74, 23.546], [9.91, 4.535, 20.32], [1.172, 5.98, 19.854], [2.864, 3.331, 18.683], [6.415, 2.891, 23.975], [4.607, 7.329, 18.211], [6.461, 8.573, 18.163], [9.915, 4.325, 22.444], [9.914, 7.134, 20.189], [4.676, 5.727, 21.962], [9.922, 0.449, 23.92], [1.165, 0.483, 21.963], [4.671, 6.987, 23.543], [8.645, 1.838, 11.84], [8.494, 0.424, 15.326], [9.924, 8.14, 23.973], [8.172, 8.456, 22.16], [4.673, 8.454, 22.155], [1.274, 2.073, 18.337], [6.484, 4.605, 20.1], [4.669, 1.74, 23.546], [4.518, 4.647, 18.25], [4.732, 5.999, 19.846], [1.618, 1.6, 14.202], [6.255, 3.159, 18.216], [6.398, 9.86, 20.268], [1.166, 1.74, 23.545], [1.094, 7.362, 18.306], [1.166, 3.207, 22.154], [1.168, 6.99, 23.54], [2.941, 9.806, 20.231], [3.075, 8.27, 16.38], [10.061, 3.264, 18.578], [6.425, 0.449, 23.918], [4.668, 3.201, 22.151], [2.918, 5.698, 23.906], [9.921, 9.577, 22.447], [8.164, 5.733, 21.963], [2.917, 4.32, 22.441], [8.166, 3.206, 22.156], [1.16, 5.731, 21.96], [8.151, 3.006, 14.96], [2.964, 4.587, 20.318], [6.522, 7.154, 19.745], [9.973, 8.585, 18.744], [2.933, 7.092, 20.014], [2.919, 8.137, 23.972], [2.957, 1.865, 20.152], [4.669, 0.678, 19.879], [8.884, 5.929, 15.523], [6.419, 5.698, 23.919], [6.627, 7.206, 16.582], [6.419, 8.139, 23.977], [2.817, 8.499, 18.486], [6.424, 9.573, 22.449], [8.177, 0.482, 21.965], [1.207, 0.695, 19.863], [8.237, 5.957, 19.856], [6.417, 4.324, 22.446], [2.437, 3.273, 16.334], [9.916, 2.891, 23.973], [2.919, 0.448, 23.914], [8.17, 6.987, 23.547], [2.918, 2.889, 23.971], [4.688, 9.907, 18.248], [9.897, 9.833, 20.335], [1.171, 8.457, 22.149], [9.915, 5.699, 23.916], [2.922, 9.573, 22.446], [4.493, 2.058, 18.147], [8.761, 4.901, 18.145], [8.185, 9.834, 18.326], [1.107, 9.828, 18.375], [1.208, 4.582, 18.411], [7.984, 5.958, 16.804], [3.324, 10.088, 14.133], [6.924, 10.072, 14.295], [5.03, 5.971, 16.658], [7.595, 2.901, 12.983], [8.235, 2.298, 18.144], [6.463, 1.826, 16.582], [6.389, 1.865, 19.854], [8.36, 1.875, 16.125], [1.548, 1.928, 15.992], [2.6, 0.708, 16.449], [5.966, 9.66, 15.991], [9.9, 1.81, 20.002], [2.584, 8.541, 14.747], [3.123, 7.282, 13.582], [4.613, 5.634, 14.878], [8.103, 4.627, 12.451], [10.185, 2.28, 16.489], [4.748, 0.575, 16.545]]}, "structure_after_r2SCAN": {"cell_angstrom": [10.5, 10.5, 29.0], "elements": "O O Si O O O O Si Si O O Si O O O Si O O Si Si Si O O Si O O O Si O O Si Si O O O O O Si Si O O O Si Si O O Si O O Si O O O O O O O O O Si O Si Si O O O O Si Si O O Si O Hf O Hf O Hf Hf O O Hf Hf O O O O Hf O O O O O O O Hf O Hf O Hf O Hf O O Hf O O Hf O O O Hf O Hf O O O O O Hf O O O Hf O O O O Hf Hf O Hf Hf Hf O O O Hf O O O O O Hf O O O O O V O Sc Sc Sc O O O V V O O O V O O O O Sc", "tags": "011101000101001110010010000011001100010010101110111010100001101011110111112211121121222211222112111112122111222222221111121112121221121222211222111111111111111111111111", "positions_angstrom": [[2.293, 9.936, 6.999], [8.07, 0.464, 9.42], [6.673, 7.788, 11.89], [4.388, 4.848, 12.295], [10.026, 10.475, 7.204], [6.944, 9.341, 12.213], [7.614, 9.796, 5.895], [3.198, 8.731, 6.405], [0.568, 2.601, 8.472], [4.194, 0.917, 12.55], [9.346, 1.275, 5.107], [2.777, 0.31, 12.914], [1.461, 1.271, 8.48], [9.196, 4.045, 5.239], [5.927, 2.732, 11.861], [6.701, 6.039, 9.558], [8.143, 7.122, 12.208], [6.15, 9.936, 8.051], [1.002, 10.329, 7.899], [5.692, 1.09, 12.104], [3.392, 6.002, 7.281], [3.493, 7.612, 7.558], [3.713, 3.342, 10.393], [0.441, 7.893, 5.604], [5.853, 1.203, 6.089], [0.282, 7.858, 7.246], [1.754, 5.787, 7.347], [6.083, 5.442, 6.546], [10.387, 5.734, 11.759], [5.765, 0.441, 10.623], [0.398, 6.431, 8.056], [9.341, 2.633, 6.028], [8.251, 5.762, 9.988], [5.909, 4.767, 10.164], [2.081, 8.043, 5.332], [0.166, 2.857, 6.93], [4.703, 9.292, 5.923], [2.84, 4.409, 9.548], [6.062, 10.117, 6.434], [10.09, 9.16, 5.023], [8.074, 4.531, 16.051], [6.029, 2.026, 8.55], [4.543, 6.011, 13.378], [9.2, 10.286, 5.799], [1.13, 9.39, 9.22], [1.423, 3.816, 9.071], [0.972, 9.538, 10.809], [9.614, 5.577, 7.461], [9.993, 10.198, 10.998], [5.021, 3.914, 11.174], [9.931, 2.229, 9.616], [6.267, 6.156, 7.989], [2.391, 5.702, 10.5], [4.55, 5.86, 6.08], [1.947, 10.571, 11.559], [10.116, 6.56, 5.093], [7.469, 5.895, 5.773], [5.995, 3.833, 6.55], [8.076, 2.392, 7.008], [6.481, 0.571, 9.183], [5.471, 7.232, 12.825], [9.087, 5.544, 5.884], [9.183, 1.03, 10.451], [3.85, 4.76, 8.251], [1.22, 8.052, 11.476], [1.388, 8.285, 15.588], [6.276, 7.406, 10.343], [1.037, 6.522, 10.935], [6.465, 2.39, 7.032], [6.609, 1.004, 13.512], [0.253, 6.751, 9.557], [8.757, 5.756, 11.564], [9.839, 7.177, 17.32], [9.56, 0.53, 19.083], [6.148, 0.299, 21.231], [9.64, 1.561, 22.81], [11.355, 4.412, 19.611], [2.618, 5.806, 19.156], [4.324, 3.195, 17.964], [7.886, 2.712, 23.239], [6.034, 7.206, 17.417], [7.923, 8.484, 17.259], [11.386, 4.147, 21.708], [11.35, 6.992, 19.367], [6.148, 5.549, 21.226], [11.393, 0.271, 23.184], [2.637, 0.305, 21.226], [6.142, 6.809, 22.807], [8.508, 1.53, 11.83], [9.812, 0.362, 14.564], [11.396, 7.962, 23.237], [9.644, 8.277, 21.424], [6.145, 8.276, 21.418], [2.738, 1.864, 17.527], [7.939, 4.429, 19.38], [6.141, 1.561, 22.81], [5.973, 4.525, 17.574], [6.204, 5.89, 19.138], [2.146, 1.36, 13.96], [7.727, 3.071, 17.61], [7.861, 9.71, 19.528], [2.638, 1.562, 22.809], [2.638, 7.184, 17.692], [2.637, 3.029, 21.417], [2.64, 6.812, 22.804], [4.407, 9.656, 19.549], [4.1, 8.144, 15.77], [11.452, 3.13, 17.892], [7.897, 0.271, 23.182], [6.14, 3.023, 21.415], [4.39, 5.519, 23.169], [11.393, 9.399, 21.71], [9.636, 5.555, 21.227], [4.389, 4.142, 21.705], [9.638, 3.028, 21.419], [2.632, 5.552, 21.224], [9.618, 2.946, 14.223], [4.415, 4.417, 19.595], [7.946, 6.985, 18.98], [11.466, 8.411, 17.823], [4.445, 6.936, 19.371], [4.39, 7.959, 23.235], [4.378, 1.708, 19.389], [6.135, 0.525, 19.145], [10.328, 5.754, 14.789], [7.891, 5.52, 23.183], [8.048, 7.032, 15.738], [7.89, 7.961, 23.24], [4.324, 8.366, 17.876], [7.896, 9.395, 21.713], [9.648, 0.304, 21.228], [2.634, 0.508, 19.143], [9.686, 5.855, 19.126], [7.889, 4.146, 21.71], [3.769, 3.152, 15.599], [11.388, 2.713, 23.237], [4.39, 0.27, 23.177], [9.642, 6.809, 22.811], [4.389, 2.711, 23.235], [6.103, 9.785, 17.504], [11.37, 9.657, 19.531], [2.643, 8.279, 21.413], [11.387, 5.521, 23.179], [4.394, 9.395, 21.71], [5.976, 1.953, 17.431], [10.143, 4.746, 17.434], [9.622, 9.708, 17.544], [2.635, 9.694, 17.638], [2.636, 4.387, 17.725], [9.406, 5.811, 16.054], [3.018, 9.372, 13.592], [8.157, 10.025, 13.579], [6.467, 5.802, 15.98], [7.868, 2.871, 13.114], [9.599, 2.14, 17.553], [7.904, 1.856, 15.8], [7.809, 1.711, 19.198], [9.779, 1.804, 15.403], [2.924, 1.766, 15.554], [4.17, 0.627, 15.592], [7.538, 9.544, 15.4], [11.392, 1.657, 19.28], [2.822, 8.097, 14.729], [3.056, 6.592, 13.78], [5.251, 5.328, 14.631], [8.069, 4.565, 12.346], [11.457, 2.242, 15.962], [6.246, 0.572, 15.789]]}, "run_times": ["melt and quench of 2 cells with the learned potential PET-MAD, 64 runs (168 atoms): 1,994 to 5,073 s each on 4 vCPUs (AMD EPYC, Intel Xeon).", "r²SCAN relaxation, 128 runs (168 atoms): 128 to 999 s each on 16 vCPUs (AMD EPYC, Intel Xeon).", "HSE06 single point, 4 runs (168 atoms): 721 to 1,553 s each on 16 vCPUs (AMD EPYC, Intel Xeon)."]}